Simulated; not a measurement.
{"formula": "CoNi2Pt6", "space_group": "Fmmm", "property": "magnetic moments under pressure", "method": {"name": "r²SCAN, from cells of slightly less and more volume with the shape and atoms relaxed, at 0 K", "program": "dft", "known_error": "In our tests of r²SCAN on three strongly magnetic metals, the net moment's fall with pressure was within 12% of the measured one in two of them, but three times too small in YFe₂, and in 29 crystals whose d ln m/d ln V was 1 or more, another meta-GGA found no magnetic order in half, and typically differed by a factor of two in the rest."}, "notes": ["The values leave out spin–orbit coupling.", "The remaining notes are on the crystal's structure and ground state.", "r²SCAN can give a metal moments that are too large, or that the real one lacks, and can choose the wrong order."], "structure": {"cell": {"a": 3.864, "b": 11.199, "c": 11.593}, "sites": [["Co", "4a", 0, 0, 0], ["Ni", "8i", 0, 0, 0.3351], ["Pt", "8h", 0, 0.3426, 0], ["Pt", "16m", 0, 0.1568, 0.1669]], "relaxed_in": "r²SCAN", "starting_structure": "a guess, made by putting other elements into another crystal's structure, and relaxing or resizing it with learned potentials"}, "values": {"log_moment_slope_with_log_volume": 0.35, "hydrostatic_bulk_modulus_GPa": 242}, "ground_state": {"method": "r²SCAN", "program": "dft", "energy_above_hull_meV_per_atom": 0, "magnetic_order": "ferromagnetic"}, "notes_on_the_results": {"notes": ["With 2% less and more volume (steps of 0.02 in ln V), and the shape and atoms relaxed, in the same magnetic order, the pressure changes by +5.11 and −4.59 GPa, which is a bulk modulus of 242 GPa. Each 1% of volume changes a by 0.30%, b by 0.40% and c by 0.30%.", "The integral of the spin density's size, which is 0.76 μB per atom, changes by −0.68% when squeezed and by +0.70% when stretched, so d ln m/d ln V is 0.35. The net moment changes by −0.029 and +0.032 μB per formula unit."]}, "run_times": {"this_property": ["r²SCAN relaxation in a fixed cell, 6 runs (9 atoms, 648 k-points, spin-polarised): from 20 s to 66 s (both of those: 3 steps) on 16 vCPUs, summing to 3.7 min."]}}